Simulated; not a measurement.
{"formula": "Ru2VGa", "space_group": "Fm-3m", "property": "Seebeck coefficient against doping and temperature", "of": {"carriers": "electrons"}, "method": {"name": "Boltzmann equation at a constant relaxation time, on HSE06's bands with spin–orbit coupling, as our own script fitted them to its levels and r²SCAN's", "program": "The DFT code and BoltzTraP2 26.3.1", "known_error": "In our tests on five undoped semimetals at 300 K, it had the wrong sign in two, and missed the measured coefficients by 8 to 79 μV/K, while it gave another, Fe₂VAl, a false gap of about 1 eV. In later tests with the DFT code on ScAs and WSi₂, whose bands overlap by over 1 eV, it had the right signs, and missed their small coefficients by up to 7 μV/K. Our only test on a doped crystal whose bands overlap by over 0.1 eV in r²SCAN was Cu₃SbSe₄, which is really a semiconductor, and there it missed measured coefficients by up to 370 μV/K."}, "notes": ["Each mass is that of one parabolic band with as many electrons and the same conductivity or Seebeck coefficient. Those are of the electrons alone, and count the undoped crystal's own among them.", "While one sign of carrier conducts, the coefficient depends on how the relaxation time changes with energy, and not on its length. The second set of values has scattering in proportion to the density of states, which in doped crystals missed measurements by more, nearly always falling short, and sometimes had the wrong sign. Among undoped semimetals it had the measured sign in CoSi, NbP, NbAs, TaAs and ScAs, but on r²SCAN's bands not in Fe₂VAl.", "Doping only moves the Fermi level in the static crystal's bands, which is crude at 10²¹ per cm³. Phonon drag and polarons are left out, and whether the crystal can be so doped or so heated isn't calculated."], "caution": "Some of these results are doubtful; see the notes after them.", "structure": {"cell": {"a": 5.973}, "sites": [["Ru", "8c", 0.25, 0.25, 0.25], ["V", "4a", 0, 0, 0], ["Ga", "4b", 0.5, 0.5, 0.5]], "relaxed_in": "r²SCAN", "starting_structure": "a calculated one from the Materials Cloud three-dimensional crystals database, as copied in the data set Massive Atomic Diversity"}, "values": {"net_doping_per_cm3": [1e+18, 1e+19, 1e+20, 1e+21], "seebeck_coefficient_microvolt_per_K": {"300 K": [-35, -61, -100, -26], "600 K": [-9, -26, -116, -58], "900 K": [14, 5, -72, -100]}, "seebeck_coefficient_with_scattering_by_density_of_states_microvolt_per_K": {"300 K": [53, 45, -38, 5], "600 K": [37, 35, -4, 2], "900 K": [41, 39, 20, -4]}, "conductivity_over_relaxation_time_1e18_per_ohm_m_s": {"300 K": [2.5, 2.6, 6.4, 41], "600 K": [5.0, 5.1, 7.3, 38], "900 K": [8.8, 8.8, 9.6, 33]}, "undoped_seebeck_coefficient_microvolt_per_K": {"300 K": -31, "600 K": -7, "900 K": 15}, "undoped_seebeck_coefficient_with_scattering_by_density_of_states_microvolt_per_K": {"300 K": 54, "600 K": 37, "900 K": 41}, "undoped_conductivity_over_relaxation_time_1e18_per_ohm_m_s": {"300 K": 2.4, "600 K": 5.0, "900 K": 8.8}, "undoped_carriers_of_each_sign_per_cm3": {"300 K": 1.6e+19, "600 K": 3.8e+19, "900 K": 7.6e+19}, "fermi_level_above_the_conduction_band_bottom_eV": {"300 K": [0.0, 0.01, 0.08, 0.32], "600 K": [-0.02, -0.01, 0.06, 0.3], "900 K": [-0.03, -0.02, 0.03, 0.27]}, "conductivity_mass_in_electron_masses": {"300 K": [0.42, 0.43, 0.46, 0.69], "600 K": [0.49, 0.49, 0.51, 0.75], "900 K": [0.58, 0.58, 0.6, 0.85]}, "seebeck_mass_in_electron_masses": {"300 K": [0.86, 0.86, 0.89, 0.86], "600 K": [0.91, 0.91, 0.92, 0.99], "900 K": [0.99, 0.99, 1.0, 1.2]}, "highest_power_factor_over_relaxation_time_1e10_W_per_m_K2_s": {"300 K": 6.7, "600 K": 18, "900 K": 33}, "doping_at_that_power_factor_per_cm3": {"300 K": 2e+20, "600 K": 3e+20, "900 K": 1e+21}, "seebeck_coefficient_at_that_power_factor_microvolt_per_K": {"300 K": -85, "600 K": -101, "900 K": -100}, "with_a_coefficient_of_at_least_100_microvolt_per_K": {"highest_power_factor_over_relaxation_time_1e10_W_per_m_K2_s": {"300 K": 6.3}, "doping_at_that_power_factor_per_cm3": {"300 K": 1e+20}, "seebeck_coefficient_at_that_power_factor_microvolt_per_K": {"300 K": -101}}, "overlap_of_these_bands_eV": 0.06}, "ground_state": {"method": "r²SCAN", "program": "dft", "energy_above_hull_meV_per_atom": 0, "magnetic_order": "none"}, "notes_on_the_results": {"notes": ["The bands are r²SCAN's, corrected by a fit to HSE06's own levels at 56 k-points. Near the edges the fit misses a point that is left out of it by about 8 meV, on average.", "The bands have an overlap of 0.06 eV, against an overlap of 0.77 eV in r²SCAN with spin–orbit coupling. A narrow gap or an overlap can change much with the method, and these results with it.", "Within 0.3 eV of their bottom, the conduction bands have minima at X (3 valleys). Valleys with a barrier of under 15 meV between them count as one.", "BoltzTraP2 interpolated the bands from 80 k-points that symmetry leaves distinct, and misses further points in and around the overlap by about 1 meV.", "If the real crystal has a gap, even HSE06 may leave it too narrow or closed, since the structure was relaxed without one, which can move the bonds that set it.", "The undoped crystal's own electrons and holes change the coefficient by 10 μV/K or more up to 10²⁰ per cm³ at 300 K, up to 10²⁰ at 600 K and up to 10²⁰ at 900 K, and the second set's often at heavier doping and lower temperature too. Those values, of which some even have their sign reversed, hang on the overlap, and on giving electrons and holes the same relaxation time.", "The undoped values hang on the overlap, and the coefficient above all on the assumption that electrons and holes have the same relaxation time. At 300 and 600 K the two sets disagree even in its sign, so the bands alone don't settle it.", "The highest power factor is sought among the dopings of 10¹⁷ to 10²¹ per cm³ that give the coefficient the carriers' own sign, and leave the Fermi level within 0.5 eV of the overlap. At 900 K it is still rising at one of those limits. At 300 K its coefficient is under 100 μV/K in size, so the carriers' own conduction of heat would leave a poor thermoelectric."]}, "run_times": {"this_property": ["r²SCAN+SOC single point with band energies, 3 runs (4 atoms, 1,024 k-points): from 9 s (bands at 10 k-points) to 13 s (bands at 35 k-points) on 4 vCPUs (AMD EPYC), summing to 31 s.", "r²SCAN+SOC single point with band energies, 2 runs (4 atoms, 1,024 k-points): 12 s (bands at 149 k-points) and 12 s (bands at 194 k-points) on 16 vCPUs (AMD EPYC).", "Gaussian-process model of a hybrid's correction to the bands, 3 runs: 2 s each on 4 vCPUs (AMD EPYC), summing to 6 s.", "HSE06+SOC single point with band energies, 2 runs (4 atoms, 5×5×5 k-mesh, light settings): 33 s (bands at 26 k-points) and 45 s (bands at 20 k-points) on 16 vCPUs (AMD EPYC).", "BoltzTraP2, band interpolation and Boltzmann transport (4 atoms, 7 bands, 80 irreducible k-points): 9 s on 4 vCPUs (AMD EPYC).", "BoltzTraP2, band interpolation and search for valleys (4 atoms, 7 bands, 80 irreducible k-points): 4 s on 4 vCPUs (AMD EPYC).", "Together these used 31 vCPU-minutes."]}}